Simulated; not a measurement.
{"title": "Cl₂ breaking the last Ge–Ge back bond of (*Ge)GeCl₃, on Si₀.₅Ge₀.₅(100)-(2×1), with one Cl on each dimer atom (after 2 Cl₂), at site 3", "sort": "cleavage of the last back bond", "process": "chemical etching, by neutral molecules or atoms in a vacuum, with no ions, light or solvent", "equation": "(*Ge)GeCl₃ + Cl₂(g) → *GeCl + GeCl₄(g)", "notation": "A star marks an atom that is bound to the rest of the solid, a dot a dangling bond, and (g) one molecule or atom in the gas.", "surface": "Si₀.₅Ge₀.₅(100)-(2×1), with one Cl on each dimer atom. The surface had already been through (*Ge)₂(*SiCl)GeCl + Cl₂(g) → (*Ge)₂GeCl₂ + *SiCl₂. Then came (*Ge)₂GeCl₂ + Cl₂(g) → (*Ge)GeCl₃ + *GeCl. Each earlier step gave the lowest such product that a search found, whatever its barrier.", "molecules": ["Cl₂, chlorine"], "series": [{"series": "A molecule breaks one of a surface atom's bonds (the proton's relay: none; the surface: Si₀.₅Ge₀.₅(100)-(2×1), with one Cl on each dimer atom; the site: 3; the bond: to *Ge (a back bond); the atom's end groups: Cl₃; the atom's bonds to the solid: 1; the earlier steps: 2 × Cl₂)", "what_changes": "the etchant", "here": "Cl₂"}, {"series": "A molecule breaks one of a surface atom's bonds (the etchant: Cl₂; the proton's relay: none; the atom's end groups: Cl₃; the atom's bonds to the solid: 1; the earlier steps: 2 × Cl₂; the kind of bond: one to the solid)", "what_changes": "the surface and its site", "here": "Si₀.₅Ge₀.₅(100)-(2×1), with one Cl on each dimer atom; site 3; (*Ge)GeCl₃; bond to *Ge (a back bond)"}, {"series": "A molecule breaks one of a surface atom's bonds (the etchant: Cl₂; the proton's relay: none; the surface: Si₀.₅Ge₀.₅(100)-(2×1), with one Cl on each dimer atom; the site: 3; the atom's end groups at first: Cl; the kind of bond: one to the solid; the earlier steps' gas: Cl₂)", "what_changes": "the number of earlier steps on that atom, and where an atom has unlike bonds the one that breaks", "here": "2, (*Ge)GeCl₃, bond to *Ge (a back bond)"}, {"series": "A molecule breaks one of a surface atom's bonds (the etchant: X₂; the proton's relay: none; the surface: Si₀.₅Ge₀.₅(100)-(2×1), with one X on each dimer atom; the site: atom 52, (*Ge)GeX₃; the bond: to *Ge (a back bond); the atom's end groups: X₃; the atom's bonds to the solid: 1; the earlier steps: 2 × X₂)", "what_changes": "the halogen X", "here": "Cl"}], "method": {"slab": "The slab was cut from the bulk crystal, with 7 atomic layers and an H-capped back. The lowest 2 layers and their H are held. For this record DFT relaxed all but the 32 held atoms of the slab's 84 (Ge₂₈Si₂₈H₁₆Cl₁₂), in a periodic cell of 11.07 by 11.07 Å at 90° (1.22 nm²) that is 25 Å high. The cell's sides and the held atoms' places were set beforehand, with our DFT code, another plane-wave PAW code.", "dft": "Plane-wave PAW DFT in VASP 6.6.1, with a cutoff of 500 eV, a 2×2 mesh of k-points shifted from Γ by 0.5 and 0.5 of a step, Gaussian smearing of 0.01 eV and a dipole correction. Each gas is one molecule in a box, at the same cutoff. The PAW datasets are VASP's Cl_h, Ge_GW, Ge_d, H_GW and Si, whose projectors are applied in real space on slabs. Of an element's two, the one with the d shell as valence is for its atoms in the bonds that the search named, those that leave, those bound to N, O or F before the step, and a gas's. Structures were converged on r²SCAN+rVV10's own forces, to 0.03 eV/Å unless a doubt says otherwise, by our optimiser, in which a learned potential only chooses the next point. Each energy is then a single point from a fresh start, with its total moment held at a whole number. Where a closed shell on a slab had orbitals that polarise easily, or a narrow gap, a start with opposed moments was tried too, and a triplet if that won, if the gap was narrow or, in r²SCAN+rVV10, if one atom had filled and empty levels close together. A molecule with a small gap was tried at other total moments. Other methods began from r²SCAN+rVV10's moments, and on a slab kept an open shell's total. The lowest state is given, and that search can miss a lower one. The values in HSE06-D3(BJ), rev-vdW-DF2 and RPBE are such single points on r²SCAN+rVV10's structures, and not those methods' own minima or saddles. RPBE has no dispersion term, so can put a state that dispersion binds, as it does a large adsorbed molecule, far too high. Short launches in RPBE start each run, seed its spins, and print the charges of r²SCAN+rVV10's orbitals, which they then hold still. Their energies and forces, of which VASP can warn, aren't used. HSE06's exact exchange is on VASP's coarser grid (PRECFOCK = Fast), which by an estimate puts about 1% of such cases off by 0.02 to 0.05 eV, or over 10% of a small value.", "search": "Paths were searched with the potential PET-MAD (PET-MAD-S 1.6, learned from r²SCAN without spin), with D3(BJ) added. From 1 choice of reacting atoms it relaxed 80 poses with the bonds half made, tried to climb from 11 of them to saddles, and drove the bonds from 26 other starts, and found 0 paths. A path, or another reaction altogether, may exist. Beside those counts, a second search from 28 new starts, with another learned potential, offered DFT no further path. Paths that begin after some other reaction were refused. That was so for 4 of the first search's tries, so another reaction may come first. The lowest product was also sought by a second search, from new starts. A further try sought open lines along which to lead the etchant to the bond, but none looked promising in PET-MAD, so DFT followed none.", "zero_point_terms": "They are harmonic, from the vibrations of 10 atoms at and around the reacting bonds, with all the others held. DFT's are from central differences of 0.03 Å, which soften the turning of an X–H, so that a free H₂'s or HF's reads up to about 200i cm⁻¹. "}, "known_errors": ["Where 17 saddles from the same search were set against experiments, mostly for small molecules on silicon and metals, r²SCAN+rVV10's energy from the gas was off by 0.38 eV on average (70% of their mean size), and too low in 16. Against seven measured activation energies of eliminations from silanes, halodisilanes and germanes in the gas, r²SCAN+rVV10 with zero-point terms was off by 0.18 eV on average (8%), and missed our mark on the changes between like reactions (0.28 eV off, or about 100% of their mean size). On those molecules ωB97M-V (7%) and CCSD(T) (5%) met our marks. The highest step of one atom's removal didn't predict the measured activation energies of eight whole etches of Si and SiO₂, and missed our mark. Three of those, all by halogens or their atoms, had a stage for which no path to a stable product was found, and the other five were off by 0.8 eV on average (about 80%). These checks, and any counts of repeated searches, are from calculations in our DFT code, another code. The quickest 26 of 28 steps that were searched afresh in both codes had the same sort of outcome, though in one a search found only a part of the path. Their r²SCAN+rVV10 barriers and other energies differed by a mean 0.018 eV (under 2%), and by at most 0.05 eV but for two reaction energies (0.13 and 0.28 eV), whose searches probably found different products. The other 2 weren't compared.", "In a random 44 steps with a whole barrier, a harder search from another seed moved that by a mean 0.04 eV (3%), and lowered no highest saddle by over 0.05 eV, but in two it found only a barrier 0.3 or 0.5 eV (5 or 48%) higher. Of eight with a partial or stray path, it lowered one by 1.05 eV (75% of those barriers' mean). Of 11 with no barrier, it gave a saddle in one. ", "Energies are electronic ones, extrapolated to no smearing, with no zero-point, thermal or entropy terms and no spin–orbit coupling. They hold for this slab and coverage, and the slab's size wasn't varied for this case.", "A surface that earlier steps prepared may not be in its lowest form. ", "The earlier steps leave the group in a pit, where its neighbours' new atoms can press on it, and its leaving relieves that strain. "], "doubts": ["In this step both of the molecule's halves form new bonds. A step in which one atom is taken and the rest escapes as a radical wasn't searched, and may be easier.", "The alloy is one random arrangement, with each layer half Ge and every dimer Si–Ge, whereas Ge gathers at a real face.", "Some of these results are doubtful; see the notes after them."], "reacting_bonds": {"mechanism_searched": "The reacting Ge atom gains Cl, and the Ge atom from which it parts gains Cl.", "where_the_product's_search_began": "directly", "bonds_to_form": ["Ge52–Cl85", "Ge44–Cl86"], "bonds_to_break": ["Cl85–Cl86", "Ge52–Ge44"]}, "outcome": "No path for this step was found, so the barrier is unknown. The search ended thus: “The search with the potential found no path.” The product is the lowest that a separate search with the potential found, relaxed by DFT.", "values": [{"quantity": "barrier", "definition": "No path was found.", "eV": null}, {"quantity": "reaction energy", "definition": "The energy of the products apart less that of the reactants apart. It's negative where the step releases energy.", "eV": {"r²SCAN+rVV10": -3.1, "HSE06-D3(BJ)": -2.87, "rev-vdW-DF2": -2.75, "RPBE": -3.94}, "agreement": "The slab's 3 methods with dispersion agree on the sign, and span 0.35 eV, or 11% of r²SCAN+rVV10's value. RPBE, without dispersion, has the same sign as r²SCAN+rVV10.", "zero_point_term_to_add_eV": {"r²SCAN+rVV10": 0.02}}], "states": {"about": "All of these are r²SCAN+rVV10's, unless a key names another method. An atom's number is its place in the cell, and a bonded neighbour is any atom within about 1.3 times the sum of the covalent radii, which at a saddle can be a mere contact. A slab's gap and edges are those of the whole thin slab at its k-points, surface states and underside included, so they aren't the material's own. Those points omit Γ, so they can overstate even the slab's gap, and serve only to compare states. Where a molecule has no bound empty level, its LUMO is a state of its box. The dipole is the whole cell's, and is positive where its positive end is on top. Bader's charges are left out where their basins were doubtful, and on a slab with covalent bonds between like atoms, where their signs can mislead. Hirshfeld's are on another scale, and are usually several times smaller. ", "in_order": [{"state": "the surface before the step", "is": "a minimum", "lengths_Å": {"Ge52–Ge44": 2.57}, "bonded_neighbours_Å": {"Ge44": "Si51 2.42, Ge36 2.51, Ge39 2.53, Ge52 2.57", "Ge52": "Cl83 2.17, Cl76 2.17, Cl81 2.19, Ge44 2.57"}, "hirshfeld_charges_e": {"Ge44": 0.02, "Ge52": 0.26}, "gap_eV": {"r²SCAN+rVV10": 1.56, "HSE06-D3(BJ)": 2.01}, "band_edges_from_the_vacuum_eV": {"r²SCAN+rVV10": {"highest_filled": -6.57, "lowest_empty": -5.01}, "HSE06-D3(BJ)": {"highest_filled": -6.84, "lowest_empty": -4.83}}, "dipole_e_Å": -1.05}, {"state": "the arriving gas", "is": "a molecule of Cl₂", "lengths_Å": {"Cl85–Cl86": 1.99}, "bonded_neighbours_Å": {"Cl85": "Cl86 1.99", "Cl86": "Cl85 1.99"}, "hirshfeld_charges_e": {"Cl85": 0.0, "Cl86": 0.0}, "homo_lumo_gap_eV": {"r²SCAN+rVV10": 3.5, "HSE06-D3(BJ)": 4.8}}, {"state": "the surface after the step", "is": "a minimum", "lengths_Å": {"Ge44–Cl86": 2.28}, "bonded_neighbours_Å": {"Ge44": "Cl86 2.28, Si51 2.40, Ge39 2.45, Ge36 2.59", "Cl86": "Ge44 2.28"}, "hirshfeld_charges_e": {"Ge44": 0.12, "Cl86": -0.14}, "gap_eV": {"r²SCAN+rVV10": 1.48, "HSE06-D3(BJ)": 1.87}, "band_edges_from_the_vacuum_eV": {"r²SCAN+rVV10": {"highest_filled": -6.3, "lowest_empty": -4.82}, "HSE06-D3(BJ)": {"highest_filled": -6.55, "lowest_empty": -4.68}}, "dipole_e_Å": -0.9}, {"state": "the leaving gas", "is": "a molecule of GeCl₄", "lengths_Å": {"Ge52–Cl85": 2.12}, "bonded_neighbours_Å": {"Ge52": "Cl83 2.11, Cl81 2.12, Cl85 2.12, Cl76 2.12", "Cl85": "Ge52 2.12"}, "hirshfeld_charges_e": {"Ge52": 0.41, "Cl85": -0.1}, "homo_lumo_gap_eV": {"r²SCAN+rVV10": 5.28, "HSE06-D3(BJ)": 6.34}}]}, "structures": {"about": "Positions in Å of the reacting groups and the atoms that hold them, with the vacuum along +z. The minima and saddles are r²SCAN+rVV10's. The slab is periodic in its plane, so two bonded atoms may be printed a cell apart.", "the surface before the step": "Ge36 5.59 2.75 12.58; Ge39 8.28 0.05 12.77; Ge44 6.73 1.33 14.30; Si51 4.73 0.33 15.23; Ge52 7.43 1.87 16.72; Cl76 7.89 -0.23 17.04; Cl81 5.55 2.41 17.69; Cl83 8.79 2.74 18.17", "the surface after the step": "Ge36 5.70 2.77 12.60; Ge39 8.29 -0.08 12.57; Ge44 6.77 1.00 14.16; Si51 4.72 0.40 15.24; Cl86 7.89 0.32 16.02"}, "notes_on_the_results": {"doubts": ["The layer is crowded, with a Cl of the reacting atom 3.06 Å from another atom's, and the energies include that strain or its relief."]}, "run_times": ["search for the lowest product with the learned potential PET-MAD and D3(BJ), 4 runs (82 to 86 atoms): 197 to 454 s each on 16 vCPUs (AMD EPYC).", "r²SCAN+rVV10 relaxation in VASP, with the learned potential PET-MAD choosing the steps (80 atoms): 610 s on 16 vCPUs (AMD EPYC).", "r²SCAN+rVV10 single point in VASP, after a rough start in RPBE, 16 runs (80 to 86 atoms): 221 to 1,713 s each on 32 vCPUs (AMD EPYC, Intel Xeon).", "r²SCAN+rVV10 relaxation of a molecule in VASP, with the learned potential PET-MAD choosing the steps, 3 runs (2 to 5 atoms): 92 to 148 s each on 8 vCPUs (AMD EPYC, Intel Xeon).", "r²SCAN+rVV10 single point of a molecule in VASP, after a rough start in RPBE, 3 runs (2 to 5 atoms): 115 to 135 s each on 8 vCPUs (AMD EPYC).", "r²SCAN+rVV10 relaxation in VASP, with the learned potential PET-MAD choosing the steps, 15 runs (81 to 86 atoms): 341 to 1,276 s each on 32 vCPUs (AMD EPYC, Intel Xeon).", "relaxations with the learned potential PET-MAD and D3(BJ) (84 atoms): 262 s on 8 vCPUs (AMD EPYC).", "search for the step's paths with the learned potential PET-MAD and D3(BJ), 2 runs (86 atoms): 4,499 to 4,808 s each on 16 vCPUs (AMD EPYC).", "starts for a second search with the learned potential PET-MAD and D3(BJ), 2 runs (86 atoms): 333 to 457 s each on 8 vCPUs (AMD EPYC).", "searches for saddles and their ends with a learned potential, and not DFT, 2 runs (86 atoms): 117 to 158 s each on one shared H100.", "first guesses at the step's saddles with the learned potential PET-MAD and D3(BJ) (86 atoms): 399 s on 16 vCPUs (AMD EPYC).", "relaxations with a learned potential, and not DFT (81 atoms): 25 s on one shared H100.", "checks of the proposed structures with the learned potential PET-MAD and D3(BJ) (86 atoms): 44 s on 8 vCPUs (AMD EPYC).", "rev-vdW-DF2 single point of a molecule in VASP, after a rough start in RPBE, 2 runs (2 to 5 atoms): 56 to 137 s each on 8 vCPUs (AMD EPYC).", "RPBE single point of a molecule in VASP, after a rough start in RPBE, 2 runs (2 to 5 atoms): 35 to 50 s each on 8 vCPUs (AMD EPYC, Intel Xeon).", "HSE06-D3(BJ) single point of a molecule in VASP, after a rough start in RPBE, 2 runs (2 to 5 atoms): 31 to 42 s each on 8 vCPUs (AMD EPYC, Intel Xeon).", "rev-vdW-DF2 single point in VASP, after a rough start in RPBE, 5 runs (81 to 86 atoms): 569 to 1,220 s each on 16 vCPUs (AMD EPYC).", "RPBE single point in VASP, after a rough start in RPBE, 5 runs (81 to 86 atoms): 186 to 590 s each on 16 vCPUs (AMD EPYC).", "HSE06-D3(BJ) single point in VASP, after a rough start in RPBE, 5 runs (81 to 86 atoms): 969 to 9,435 s each on 32 vCPUs (AMD EPYC, Intel Xeon).", "r²SCAN+rVV10 force constants by finite differences in VASP, 5 runs (81 to 86 atoms): 2,042 to 8,103 s each on 32 vCPUs (AMD EPYC).", "r²SCAN+rVV10 force constants by finite differences in VASP, 2 runs (2 to 5 atoms): 271 to 1,145 s each on 8 vCPUs (AMD EPYC).", "r²SCAN+rVV10 search for saddles and their ends in VASP, with the learned potential PET-MAD choosing the steps (86 atoms): 86,554 s on 32 vCPUs (AMD EPYC).", "search for open lines to the bond with the learned potential PET-MAD and D3(BJ) (86 atoms): 344 s on 16 vCPUs (AMD EPYC)."]}